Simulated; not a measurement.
{"material": "amorphous Ge₅₀Sn₁₀Te₂₃S₁₇", "nominal_atomic_percent": {"Ge": 50.0, "S": 17.0, "Sn": 10.0, "Te": 23.0}, "how_its_cells_were_made": "A learned potential (a NEP) cooled 6 melts of about 100 atoms (starting temperature 1200 K) at 0.7 K/ps, under 0.3 GPa, and another, PET-MAD, annealed them. VASP, in r²SCAN+rVV10 without spin, then relaxed each glass's atoms and volume at 0 K. The melts were cooled under a load, which was chosen to bring six trial glasses near their measured densities. So fast a quench leaves more disorder than a real glass has, and the composition may really crystallise or unmix.", "cell": "Number 3 of 6. One cell's values scatter about the glass's.", "atoms_in_the_cell": {"Ge": 50, "S": 17, "Sn": 10, "Te": 23}, "structure": {"method": "A learned potential's quench, last relaxed in r²SCAN+rVV10 by our DFT code.", "cubic_cell_side_angstrom": 13.91, "positions_angstrom": {"Ge": [[9.55, 0.51, 0.74], [5.89, 4.62, 5.41], [7.38, 12.31, 9.24], [0.07, 12.4, 11.77], [3.62, 7.07, 3.72], [4.58, 1.0, 7.43], [11.35, 12.54, 8.98], [6.75, 8.16, 6.83], [2.8, 0.08, 10.03], [9.46, 6.85, 10.81], [12.12, 11.89, 13.39], [2.25, 12.13, 6.43], [13.82, 12.07, 9.26], [9.51, 12.34, 13.11], [9.07, 9.06, 7.44], [3.72, 11.76, 10.63], [13.05, 2.39, 11.01], [2.2, 2.47, 1.75], [4.87, 9.7, 7.28], [6.0, 6.3, 3.68], [3.18, 9.9, 9.14], [2.84, 12.23, 2.19], [9.36, 8.09, 3.58], [3.85, 5.63, 9.29], [6.83, 8.96, 11.11], [5.73, 5.97, 7.54], [2.12, 1.94, 4.2], [1.33, 8.32, 12.55], [1.28, 13.78, 8.08], [9.12, 4.51, 2.69], [12.41, 2.86, 13.43], [8.95, 4.72, 7.71], [9.19, 2.28, 10.1], [7.06, 8.39, 4.35], [10.58, 4.47, 13.1], [3.53, 3.74, 5.17], [5.16, 9.98, 0.72], [12.54, 13.41, 1.39], [9.45, 10.88, 9.13], [11.59, 1.72, 1.53], [0.76, 9.78, 8.58], [8.38, 0.58, 8.42], [0.29, 5.08, 3.22], [1.95, 5.69, 4.98], [0.33, 3.94, 0.79], [13.3, 11.36, 3.6], [0.66, 9.38, 2.52], [8.9, 11.54, 3.25], [6.09, 11.44, 11.31], [8.06, 3.37, 5.7]], "S": [[10.56, 5.47, 1.24], [7.01, 5.29, 1.86], [3.66, 4.27, 1.97], [3.69, 3.22, 7.41], [4.69, 1.25, 9.78], [11.41, 6.4, 12.1], [9.0, 10.93, 0.98], [8.19, 2.16, 13.81], [10.58, 3.48, 8.71], [6.29, 12.69, 13.18], [0.05, 1.75, 7.77], [11.39, 12.59, 3.24], [7.14, 4.96, 9.07], [9.48, 5.96, 4.42], [13.89, 11.64, 5.81], [0.61, 13.13, 2.61], [6.97, 1.57, 6.91]], "Sn": [[9.84, 8.42, 0.74], [5.84, 2.65, 1.53], [6.94, 0.84, 11.86], [8.06, 4.2, 11.94], [1.74, 3.32, 9.14], [13.49, 1.37, 5.18], [4.26, 5.7, 13.73], [10.2, 2.17, 3.99], [13.28, 5.62, 10.39], [0.26, 8.9, 5.98]], "Te": [[1.46, 5.17, 12.6], [6.82, 8.05, 13.67], [3.53, 13.6, 4.49], [3.17, 9.38, 5.19], [12.48, 4.07, 4.99], [3.13, 8.09, 1.33], [6.04, 10.54, 3.25], [5.04, 2.95, 12.58], [2.18, 11.09, 12.7], [11.01, 0.49, 11.01], [3.76, 7.96, 10.82], [12.9, 7.36, 3.05], [10.4, 13.78, 6.88], [1.21, 0.95, 12.05], [3.61, 0.44, 0.73], [12.91, 9.51, 0.32], [13.41, 8.64, 10.54], [7.97, 0.15, 2.84], [9.64, 9.51, 11.37], [6.17, 11.94, 6.92], [1.5, 5.99, 7.91], [10.69, 9.47, 5.42], [10.47, 6.94, 8.24]]}}, "density": {"method": "The volume that VASP's r²SCAN+rVV10 gave after the learned potential's quench.", "known_error": "It was about 4% under the measured density in 32 chalcogenide glasses and films.", "g_per_cm3": 5.12}, "thermal_conductivity": {"method": "Calculated by the harmonic theory of Allen and Feldman, in r²SCAN+rVV10 without spin, by our plane-wave PAW DFT code. That relaxed the cell's atoms again at its volume, to 0.003 eV/Å, and found its force constants by perturbation theory, at 300 eV and Γ. They were interpolated to 4×4×4 wavevectors. The long-ranged forces of the Born charges are left out in this cell, and the levels there are smeared by 0.05 eV. A mode's diffusivity sums its couplings to the others by the heat flux, and we gave that sum's delta function a Gaussian's standard deviation of 0.41 meV, which is four spacings of the lower half of the modes. The modes have Bose–Einstein statistics, and the structure is frozen at every temperature. Anharmonicity, the long free paths of sound waves, any electrons' heat and a film's interfaces are left out.", "known_error": "It usually reads low, and it failed its check on changes. For about 35 chalcogenide glasses and films at room temperature, it gave a median of about 0.75 of the measured value, and 0.6 to 1.15 for eight in ten. Most bulk selenides read about 0.7, as did Ge₂Sb₂Te₅, the best-measured film, while one laboratory's films and two Te-rich glasses mostly read high. It followed the changes among bulk Ge–Ga–Se glasses, but among like tellurides it did worse than assuming none. Other temperatures are unchecked, and many such glasses soften or crystallise below 600 K.", "at_300_k_w_per_m_k": 0.194, "along_x_y_and_z_at_300_k_w_per_m_k": [0.209, 0.2, 0.173], "by_temperature_w_per_m_k": {"100 K": 0.175, "150 K": 0.186, "200 K": 0.191, "250 K": 0.193, "300 K": 0.194, "400 K": 0.195, "500 K": 0.196, "600 K": 0.196}, "notes_on_the_results": {"cautions": ["Its response to a field was very uneven, or off by over 10% by the program's estimate, so it was run again without the field."]}}, "run_times": ["r²SCAN+rVV10 relaxation, perturbation theory with a field and Allen–Feldman sums in our DFT code (100 atoms): 836 s on 16 vCPUs (AMD EPYC).", "r²SCAN+rVV10 relaxation, perturbation theory and Allen–Feldman sums in our DFT code (100 atoms): 746 s on 16 vCPUs (AMD EPYC)."]}